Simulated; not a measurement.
{"formula": "La6AuSi2", "space_group": "Immm", "property": "plasma frequency and Fermi velocity", "method": {"name": "r²SCAN", "program": "The DFT code and BoltzTraP2 26.3.1", "known_error": "In our tests on 28 metals, its plasma frequencies missed the measured ones by 13% in the median and were mostly too high, most of all in the magnets Fe and FeSn, at 1.7 and 2.6 times the measured."}, "notes": ["BoltzTraP2 interpolated the bands from 3187 irreducible k-points. The sums over the Fermi surface are at 300 K, without spin–orbit coupling. The plasma frequency is Drude's, unscreened. All electrons are taken to have one mean free path λ, which isn't calculated. Correlations that make electrons heavier are left out.", "These are the figures of the magnetic order that is given, and can change much with that order."], "caution": "The crystal's structure or ground state is in some doubt; see the notes after the results.", "values": {"plasma_frequency_eV": 1.43, "rms_fermi_velocity_1e5_m_per_s": 1.59, "resistivity_times_mean_free_path_1e-16_ohm_m2": 43.1, "lowest_plasma_frequency_eV": 1.16, "highest_plasma_frequency_eV": 1.69, "resistivity_times_mean_free_path_along_best_axis_1e-16_ohm_m2": 32.1, "resistivity_times_mean_free_path_along_worst_axis_1e-16_ohm_m2": 58.6, "spin_polarisation_of_current_percent": -1}, "structure": {"cell": {"a": 10.158, "b": 10.264, "c": 10.428}, "sites": [["La", "8l", 0, 0.1963, 0.2536], ["La", "8m", 0.2934, 0, 0.3273], ["La", "8n", 0.262, 0.1714, 0], ["Au", "2a", 0, 0, 0], ["Au", "2c", 0.5, 0.5, 0], ["Si", "4g", 0, 0.37, 0], ["Si", "4j", 0.5, 0, 0.1141]], "relaxed_in": "r²SCAN", "starting_structure": "a calculated one from the Alexandria database"}, "ground_state": {"method": "r²SCAN", "program": "dft", "energy_above_hull_meV_per_atom": 52, "magnetic_order": "ferromagnetic"}, "notes_on_the_results": {"notes": ["The plasma frequency is 1.69 eV along b, 1.38 along c and 1.16 along a, with a root mean square of 1.43.", "The resistivity times λ is 32.1 × 10⁻¹⁶ Ω m² along b, 46.6 along c and 58.6 along a, with a harmonic mean of 43.1.", "The mean plasma frequency is 1.00 eV for the majority spin and 1.01 eV for the minority spin, which add in squares. In these sums the two spins have 0.42 and 0.51 states per eV and atom, with root-mean-square velocities of 1.66 and 1.53 × 10⁵ m/s. With one relaxation time, the current's spin polarisation is 1%, in favour of the minority spin.", "The remaining notes are on the crystal's structure and ground state.", "DFT often gives a metal weak moments that the real one lacks, so this one's may not be real."]}, "run_times": {"this_property": ["r²SCAN single point with band energies, 19 runs (18 atoms, 192 k-points, spin-polarised): from 61 s (bands at 38 k-points) to 7.3 min (bands at 320 k-points) on 16 vCPUs, summing to 79 min.", "BoltzTraP2, band interpolation and Boltzmann transport, 5 runs (18 atoms, 25 bands): from 3 s (38 irreducible k-points) to 11 s (1,136 irreducible k-points) on 4 vCPUs (AMD EPYC), summing to 25 s.", "BoltzTraP2, band interpolation and Boltzmann transport (18 atoms, 25 bands, 3,187 irreducible k-points): 46 s on 32 vCPUs (AMD EPYC).", "Together these used 22 vCPU-hours."]}}